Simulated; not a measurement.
{"formula": "Mg3HgSe4", "space_group": "Pmn2_1", "property": "point defect", "of": {"defect": "N on Se's site", "site": ["Se", "4b", 0.2425, 0.3378, 0.8718]}, "method": {"name": "r²SCAN+rVV10 supercell at one k-point, searched from several starting structures in PBEsol, corrected for its size, and set against HSE06's band edges", "program": "VASP 6.6.1, with our DFT code for the band edges and the permittivity, and pydefect 0.10.1 for the correction", "known_error": "Twenty-four acceptors' levels were 0.26 eV from measured ones on average, and mostly too deep; formation energies were 0.5 eV off for Schottky and Frenkel pairs, nearly all in halides, and a like calculation of neutral oxygen vacancies was 0.8 eV off."}, "notes": ["Charges from +3 to −1 were calculated, in a supercell of 48 atoms whose images lie 10.1 Å apart. There, at one mean-value k-point, away from Γ, VASP relaxed 17 defect structures with PBEsol, and then, with r²SCAN+rVV10, the best at each charge that the defect held. A relaxation stops, often at its first step in the second functional, once it is predicted to gain under 4 meV more in the first or 8 meV in the second, and that gain is counted. One that runs out of steps may have up to 50 meV left. The size correction (after Kumagai and Oba) uses a static permittivity of 8.5 to 9.2 by axis. Of three sites it is on the one that is lowest at a charge of −1, by 0.00 and 0.02 eV in PBEsol. Its other charges were started only there, and on another site its levels may differ.", "Only the nearest neighbours are listed, so longer bonds may be left out.", "The remaining notes are on the crystal's structure and ground state.", "The gap in r²SCAN+rVV10 is typically 20 to 30% too narrow, by our tests."], "caution": "Some of these results are doubtful; see the notes after them.", "values": {"stable_charges": null, "transition_levels": null, "formation_energy_with_fermi_level_at_valence_band_top_eV": null, "formation_energy_with_fermi_level_in_mid_gap_eV": null}, "structure": {"cell": {"a": 8.466, "b": 7.33, "c": 6.896}, "sites": [["Mg", "2a", 0, 0.1674, 0], ["Mg", "4b", 0.2496, 0.3337, 0.4996], ["Hg", "2a", 0, 0.833, 0.5028], ["Se", "2a", 0, 0.1767, 0.372], ["Se", "2a", 0, 0.8342, 0.8905], ["Se", "4b", 0.2425, 0.3378, 0.8718]], "relaxed_in": "r²SCAN+rVV10", "starting_structure": "a calculated one from the Alexandria database"}, "ground_state": {"method": "r²SCAN+rVV10", "program": "our DFT code", "energy_above_hull_meV_per_atom": 30, "magnetic_order": "none"}, "notes_on_the_results": {"notes": ["The band edges are HSE06's, by our DFT code, 2.6 eV apart. Aligned by the mean electrostatic potential, HSE06's valence-band top lies 0.31 eV below r²SCAN+rVV10's, and its conduction-band bottom 0.17 eV above r²SCAN+rVV10's, whose gap is 2.09 eV with the supercell's settings. These values leave out spin–orbit coupling, which narrows the ground state's gap by 0.10 eV. Unless it is said below, a deep level stays put while those edges move, so its depth changes by that edge's shift.", "The defect's levels aren't settled, since at a charge of +3 the whole cell rearranged. Started from the same rearrangement, the perfect supercell gains nothing that matters in PBEsol, so the rearrangement is the defect's own, and reaches too far for this cell.", "The study goes on without counting those runs of the defect, so none of the numbers below is settled. That leaves no calculated state at a charge of +3, though one there may be stable. It may lie far lower, so any formation energy below may be far too high, and any charge beyond those that were calculated is a guess. As the Fermi level rises through the gap, the defect's charge goes from +1 to −1. (+1/−1) lies 0.69 eV above the valence-band top and 1.88 eV below the conduction-band bottom. It takes more than one electron at once (negative U), and there the charge 0 lies 0.13 eV higher with its hole self-trapped (and its self-interaction taken out). A missing state could only deepen the acceptor level.", "At a charge of −1, it has 3 Mg at 2.03 Å and 1 Hg at 2.20 Å, where Se had 3 Mg at 2.56 Å and 1 Hg at 2.67 Å. At a charge of +1, it has 1 Se at 1.98 Å and 3 Mg at 2.07 Å, where Se had 3 Mg at 2.56 Å and 1 Hg at 2.67 Å (of which 1 Hg is now 4.49 Å away), and lies 1.1 Å off the site, and one Se atom has moved 1.2 Å towards the defect's site.", "Formation energy, not settled: 3.17 eV with the Fermi level in mid-gap (3.09 eV at the valence-band top and 1.89 eV at the conduction-band bottom), under the conditions of growth that favour the defect most, with chemical potentials, counted from the elements at 0 K, of −1.03 eV for N and −0.51 eV for Se, in equilibrium with elemental Hg, N₂ gas at 1000 K and 1 bar and solid HgSe from the Materials Project. These energies put the crystal 30 meV per atom above its competing phases of other formulas, which is within the functional's error, so it is taken as level with them, which narrows the chemical potentials' range or fixes them.", "At a charge of 0 the defect can capture an electron from the conduction-band bottom, which frees 2.01 eV. Its luminescence isn't settled, since its levels aren't, so these numbers are only for information. The atoms then move, by 3.9 amu^½ Å in mass-weighted distance, and give 0.30 eV to phonons, so the emission peaks at 1.71 eV. Of that relaxation, 0.13 eV is the correction for the cell's size, mostly for the ions' polarisation beyond it. The motion and its forces are only those within the cell. By the forces that set off that motion, the phonons' mean energy is 39 meV, and so the Huang–Rhys factor is 7.7. That makes the band 0.25 eV wide at half its height in the cold, and 0.32 eV at 300 K. The two states' parabolas cross 2.4 eV up, which is the classical barrier to capture without light. Any error in HSE06's gap passes into these energies. This capture is at the level (0/−1), 0.56 eV above the valence-band top and 2.01 eV below the conduction-band bottom. That isn't among the levels above, since the state at a charge of 0 misses being stable by 0.13 eV where it comes nearest. In that state the hole traps itself. 28% of its orbital is on one N, with 32% in all on two Se and 12% on one Hg, up to 4.4 Å away. The N's 3 bonds to Mg, of 2.03 Å, lengthen by between 0.04 and 0.09 Å, and its bond to Hg, of 2.20 Å, shortens by 0.04 Å.", "At a charge of +3 at least one starting structure didn't settle, or rearranged the whole cell, and is left out.", "These further numbers aren't settled. A state at a charge of +3 isn't counted, since the whole cell rearranged. If it is counted, then by r²SCAN+rVV10's own states, at +3, +2, +1, 0 and −1, without the trapped one, (+3/+1) lies 0.14 eV above the valence-band top."]}, "run_times": {"this_property": ["Our DFT code, r²SCAN single point, 2 runs (16 atoms): 12 s (24 k-points) and 42 s (96 k-points) on 4 vCPUs (AMD EPYC).", "Our DFT code, r²SCAN single point with band energies (16 atoms, 24 k-points, bands at 54 k-points): 20 s on 16 vCPUs (AMD EPYC).", "Our DFT code, r²SCAN single point with band energies, 2 runs (16 atoms): 24 s (24 k-points, bands at 9 k-points) and 34 s (54 k-points, bands at 4 k-points) on 4 vCPUs (AMD EPYC).", "Our DFT code, HSE06 single point with band energies (16 atoms, 36 k-points, bands at 1 k-point): 3.1 min on 16 vCPUs (AMD EPYC).", "Our DFT code, r²SCAN DFPT Γ-point phonons, permittivity and Born charges with their ground state (16 atoms, 36 k-points, further k-points of its own for the field's response): 2.1 min on 16 vCPUs (AMD EPYC).", "pydefect, finite-size charge corrections, 27 runs: 2 to 4 s each on 4 vCPUs (AMD EPYC), summing to 73 s.", "Its runs, timed or not, include those on the perfect crystal, and any on an element, but not those behind its hull of competing phases."]}}